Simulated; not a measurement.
{"series": "Ions by the loss of X from Ir(CO)4X, in the gas", "what_changes": "the ligand X", "about": "These values are gathered from the members' own records, and the series may have further members that aren't given here. A pair of members is compared in the methods that have both. The methods disagree on it if two put it in opposite orders, each by more than any stated margin, and it's otherwise too close to tell if one is within that margin. Signs are counted likewise. A percentage is null where the mean size is within the margin. Agreement between methods doesn't show that they're right.", "quantities": [{"quantity": "the threshold at 0 K of dissociative attachment, with the electron on what is lost, in eV", "methods_and_checks": ["A threshold is the least energy that an electron has to bring for the parts at rest, with no barrier or resonance calculated, and a negative one means that the step gives out energy. Single points in PySCF, in a triple-zeta basis with diffuse functions (quadruple zeta for CCSD(T)), on ωB97X-D3(BJ) structures, with a shared spin–orbit shift and, unless the value is vertical, zero-point energy. A member may never have been made. Each ion has the lowest form that any start reached. Other isomers weren't searched for, and may lie lower. Thresholds of attachment aren't checked against measurements."], "members": [{"member": "e⁻ + IrH(CO)4 → Ir(CO)4 + H⁻ (X = H)", "ωB97M-V": 2.45, "PBE0-D3(BJ)": 2.42, "r²SCAN-D4": 2.35, "B2GP-PLYP-D3(BJ)": 2.62}, {"member": "e⁻ + IrMe(CO)4 → Ir(CO)4 + CH3⁻ (X = Me)", "ωB97M-V": 2.32, "PBE0-D3(BJ)": 2.28, "r²SCAN-D4": 2.21, "B2GP-PLYP-D3(BJ)": 2.42}, {"member": "e⁻ + Ir(SiH3)(CO)4 → Ir(CO)4 + SiH3⁻ (X = SiH3, silyl)", "ωB97M-V": 1.58, "PBE0-D3(BJ)": 1.5, "r²SCAN-D4": 1.45, "B2GP-PLYP-D3(BJ)": 1.86}], "agreement": {"margin": 0.05, "all methods": {"on_each_member's_sign": {"agree": 3, "disagree": 0}, "on_each_pair's_order": {"agree": 3, "disagree": 0}}, "PBE0-D3(BJ) against ωB97M-V": {"on_each_member's_sign": {"agree": 3, "disagree": 0}, "on_each_pair's_order": {"agree": 3, "disagree": 0}, "mean_difference": -0.05, "mean_absolute_difference_as_percent_of_the_mean_size": 2.4, "mean_absolute_difference_in_changes_between_members_as_percent_of_their_mean_size": 5.7}, "r²SCAN-D4 against ωB97M-V": {"on_each_member's_sign": {"agree": 3, "disagree": 0}, "on_each_pair's_order": {"agree": 3, "disagree": 0}, "mean_difference": -0.113, "mean_absolute_difference_as_percent_of_the_mean_size": 5.4, "mean_absolute_difference_in_changes_between_members_as_percent_of_their_mean_size": 3.4}, "B2GP-PLYP-D3(BJ) against ωB97M-V": {"on_each_member's_sign": {"agree": 3, "disagree": 0}, "on_each_pair's_order": {"agree": 3, "disagree": 0}, "mean_difference": 0.183, "mean_absolute_difference_as_percent_of_the_mean_size": 8.7, "mean_absolute_difference_in_changes_between_members_as_percent_of_their_mean_size": 20.7}}}, {"quantity": "the threshold at 0 K of dissociative ionisation, in eV", "methods_and_checks": ["A threshold is the least energy that an electron has to bring for the parts at rest, with no barrier or resonance calculated, and a negative one means that the step gives out energy. Single points in PySCF, in a triple-zeta basis with diffuse functions (quadruple zeta for CCSD(T)), on ωB97X-D3(BJ) structures, with a shared spin–orbit shift and, unless the value is vertical, zero-point energy. A member may never have been made. Each ion has the lowest form that any start reached. Other isomers weren't searched for, and may lie lower. The check that follows covers only the members that are marked as within it. On 16 measured thresholds of dissociative ionisation (of halomethanes, three hydrides and three carbonyls), ωB97M-V is off by a mean of 0.25 eV (2.1%), which passes the limit of 3% that was set beforehand, as do its trends."], "members": [{"member": "e⁻ + IrH(CO)4 → Ir(CO)4⁺ + H + 2 e⁻ (X = H)", "ωB97M-V": 9.89, "PBE0-D3(BJ)": 9.99, "r²SCAN-D4": 10.23, "B2GP-PLYP-D3(BJ)": 9.95}, {"member": "e⁻ + IrMe(CO)4 → Ir(CO)4⁺ + CH3 + 2 e⁻ (X = Me)", "ωB97M-V": 9.05, "PBE0-D3(BJ)": 9.2, "r²SCAN-D4": 9.28, "B2GP-PLYP-D3(BJ)": 9.2}, {"member": "e⁻ + Ir(SiH3)(CO)4 → Ir(CO)4⁺ + SiH3 + 2 e⁻ (X = SiH3, silyl)", "ωB97M-V": 9.7, "PBE0-D3(BJ)": 9.81, "r²SCAN-D4": 9.92, "B2GP-PLYP-D3(BJ)": 9.93}], "agreement": {"margin": 0.05, "all methods": {"on_each_member's_sign": {"agree": 3, "disagree": 0}, "on_each_pair's_order": {"agree": 2, "disagree": 0, "too_close_to_tell": 1}}, "PBE0-D3(BJ) against ωB97M-V": {"on_each_member's_sign": {"agree": 3, "disagree": 0}, "on_each_pair's_order": {"agree": 3, "disagree": 0}, "mean_difference": 0.12, "mean_absolute_difference_as_percent_of_the_mean_size": 1.3, "mean_absolute_difference_in_changes_between_members_as_percent_of_their_mean_size": 6.0}, "r²SCAN-D4 against ωB97M-V": {"on_each_member's_sign": {"agree": 3, "disagree": 0}, "on_each_pair's_order": {"agree": 3, "disagree": 0}, "mean_difference": 0.263, "mean_absolute_difference_as_percent_of_the_mean_size": 2.8, "mean_absolute_difference_in_changes_between_members_as_percent_of_their_mean_size": 14.3}, "B2GP-PLYP-D3(BJ) against ωB97M-V": {"on_each_member's_sign": {"agree": 3, "disagree": 0}, "on_each_pair's_order": {"agree": 2, "disagree": 0, "too_close_to_tell": 1}, "mean_difference": 0.147, "mean_absolute_difference_as_percent_of_the_mean_size": 1.5, "mean_absolute_difference_in_changes_between_members_as_percent_of_their_mean_size": 20.2}}}, {"quantity": "the threshold at 0 K of dissociative attachment, with the electron on what remains, in eV", "methods_and_checks": ["A threshold is the least energy that an electron has to bring for the parts at rest, with no barrier or resonance calculated, and a negative one means that the step gives out energy. Single points in PySCF, in a triple-zeta basis with diffuse functions (quadruple zeta for CCSD(T)), on ωB97X-D3(BJ) structures, with a shared spin–orbit shift and, unless the value is vertical, zero-point energy. A member may never have been made. Each ion has the lowest form that any start reached. Other isomers weren't searched for, and may lie lower. Thresholds of attachment aren't checked against measurements."], "members": [{"member": "e⁻ + IrH(CO)4 → Ir(CO)4⁻ + H (X = H)", "note": "ωB97M-V lies 0.31 eV outside the other functionals' range for this value, so the main value is unsure. In smaller compounds of transition metals where it did so, CCSD(T) usually lay towards the others.", "ωB97M-V": 0.41, "PBE0-D3(BJ)": 0.1, "r²SCAN-D4": -0.02, "B2GP-PLYP-D3(BJ)": -0.05}, {"member": "e⁻ + IrMe(CO)4 → Ir(CO)4⁻ + CH3 (X = Me)", "ωB97M-V": -0.43, "PBE0-D3(BJ)": -0.7, "r²SCAN-D4": -0.98, "B2GP-PLYP-D3(BJ)": -0.8}, {"member": "e⁻ + Ir(SiH3)(CO)4 → Ir(CO)4⁻ + SiH3 (X = SiH3, silyl)", "ωB97M-V": 0.22, "PBE0-D3(BJ)": -0.09, "r²SCAN-D4": -0.33, "B2GP-PLYP-D3(BJ)": -0.06}], "agreement": {"margin": 0.05, "all methods": {"on_each_member's_sign": {"agree": 1, "disagree": 1, "too_close_to_tell": 1}, "on_each_pair's_order": {"agree": 2, "disagree": 0, "too_close_to_tell": 1}}, "PBE0-D3(BJ) against ωB97M-V": {"on_each_member's_sign": {"agree": 2, "disagree": 1}, "on_each_pair's_order": {"agree": 3, "disagree": 0}, "mean_difference": -0.297, "mean_absolute_difference_as_percent_of_the_mean_size": 84.0, "mean_absolute_difference_in_changes_between_members_as_percent_of_their_mean_size": 4.8}, "r²SCAN-D4 against ωB97M-V": {"on_each_member's_sign": {"agree": 1, "disagree": 1, "too_close_to_tell": 1}, "on_each_pair's_order": {"agree": 3, "disagree": 0}, "mean_difference": -0.51, "mean_absolute_difference_as_percent_of_the_mean_size": 144.3, "mean_absolute_difference_in_changes_between_members_as_percent_of_their_mean_size": 14.3}, "B2GP-PLYP-D3(BJ) against ωB97M-V": {"on_each_member's_sign": {"agree": 1, "disagree": 1, "too_close_to_tell": 1}, "on_each_pair's_order": {"agree": 2, "disagree": 0, "too_close_to_tell": 1}, "mean_difference": -0.37, "mean_absolute_difference_as_percent_of_the_mean_size": 104.7, "mean_absolute_difference_in_changes_between_members_as_percent_of_their_mean_size": 21.4}}}]}